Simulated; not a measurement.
{"formula": "AgInSe2", "space_group": "I-42d", "property": "relaxed structure and ground state", "method": {"name": "r²SCAN+D3", "program": "dft", "in_general": "The crystal is relaxed with density functional theory in a plane-wave PAW code, using r²SCAN+D3, with spin. That is r²SCAN, a meta-GGA functional, with the D3(BJ) correction for dispersion forces. DFT starts from a learned potential's guess (PET-MAD or PET-OMat) where that lies near the starting structure, and from the starting structure too where the guess goes far. A few collinear magnetic orders are tried wherever a moment survives, and the relaxation keeps the starting symmetry unless such an order lowers it. All this is at 0 K, for perfectly ordered crystals, without zero-point energy, spin–orbit coupling or a Hubbard U. D3 adds an attraction between pairs of atoms, whose strength goes by their elements and their numbers of neighbours. It is used with Becke–Johnson damping and without its three-body term. D4 has one, but its pair terms differ too, since they depend on charges and have other fitted numbers. In the binding between layers, chains or molecules, that difference outweighed the triples in about half of 38 crystals that we compared. For some elements the pairs' strength can change abruptly with the number of neighbours, which put steps of up to 75 meV per atom in the energies of their measured crystals as we scaled the cells. Such steps turned up with Cr, Mn, Fe, Co, Ni, Ge, Mo, Tc, Ru, Pd, In, Sn, W, Re, Tl and Pb, though seldom with some of them."}, "notes": ["The dispersion term of r²SCAN+D3 can change abruptly with an atom's number of neighbours. As we scaled measured crystals' cells, this put steps of up to 5 meV per atom in the energies of some with In. We didn't check this crystal or its elements' references for such a step. One could make its cell and energy wrong."], "values": {"volume_Å3_per_atom": 27.61, "density_g_per_cm3": 5.72, "formation_energy_eV_per_atom": -0.508, "band_gap_eV": 0.41, "least_direct_gap_eV": 0.41, "magnetic_order": "none"}, "structure": {"cell": {"a": 6.125, "c": 11.776}, "sites": [["Ag", "4a", 0, 0, 0], ["In", "4b", 0, 0, 0.5], ["Se", "8d", 0.256, 0.25, 0.125]], "relaxed_in": "r²SCAN+D3", "starting_structure": "a measured one from the Crystallography Open Database", "before_relaxation": {"space_group": "I-42d", "cell": {"a": 6.104, "c": 11.712}, "sites": [["Ag", "4a", 0, 0, 0], ["In", "4b", 0, 0, 0.5], ["Se", "8d", 0.2585, 0.25, 0.125]]}}, "measured": ["Measured at an unlisted temperature: a = 6.104 Å and c = 11.712 Å (Japanese Journal of Applied Physics 19, 85, 1980; COD 1509409). The relaxed volume is 1.2% larger. In the measured cell, the relaxed fractional coordinates put every atom within 0.02 Å of its measured place."], "notes_on_the_results": {"notes": ["Relaxed AgInSe₂: space group I-42d, 8 atoms in the primitive cell, 27.61 Å³ per atom, 5.72 g/cm³", "Neighbours: Ag has 4 Se at 2.64 Å [AgSe₄ tetrahedron]. In has 4 Se at 2.60 Å [InSe₄ tetrahedron]. Se has 2 In at 2.60 Å and 2 Ag at 2.64 Å.", "Formation energy: −0.508 eV per atom, from fcc Ag (space group Fm-3m), fcc In (space group Fm-3m, not its usual form) and trigonal Se (space group P3_121).", "Magnetism: no moments survive from a start with parallel spins.", "Band gap (r²SCAN+D3): 0.41 eV, direct, at Γ."]}, "run_times": {"this_calculation": ["r²SCAN+D3 single point, 3 runs (8 atoms): from 19 s (200 k-points) to 37 s (75 k-points, spin-polarised) on 4 vCPUs (Intel Xeon), summing to 76 s.", "r²SCAN+D3 relaxation (8 atoms, 75 k-points, 4 steps): 41 s on 4 vCPUs (Intel Xeon).", "r²SCAN+D3 single point with band energies, 2 runs (8 atoms, 5×5×5 k-mesh): 14 s (bands at 3 k-points) and 38 s (bands at 70 k-points) on 4 vCPUs (Intel Xeon).", "s-dftd3, D3 dispersion energies at several volumes (8 atoms): 1 s on 4 vCPUs (AMD EPYC).", "Together these used 11 vCPU-minutes."]}}